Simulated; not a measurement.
{"property": "XPS core-level shifts at a defect", "host": "rutile TiO₂", "formula": "TiO2", "space_group": "P4_2/mnm", "defect": "an interstitial H next to an interstitial H", "symbol": "H_i–H_i(+2)", "charge": 2, "series": ["Core-level shifts of the host's atoms around an interstitial guest next to an interstitial H in rutile TiO₂"], "method": "Every value is calculated by DFT, and not measured, in the plane-wave PAW program VASP 6.6.1. The cell has 144 sites, on a lattice from r²SCAN in our DFT code, with one mean-value k-point, a cutoff of 410 eV and the PAW files H, O and Ti_sv. The start is the lowest state of this charge in an earlier search of many sites, shapes and spins, in r²SCAN and HSE06. Its relaxation is in the meta-GGA r²SCAN, as a closed shell. That state's bonds, charges and core levels are used to choose at most three atoms, within 5.5 Å of the defect. On that structure, r²SCAN, the screened hybrid HSE06 and the GGA PBEsol give each one's binding energy as the difference of two total energies (ΔSCF), without and with a whole core hole. Its electron leaves the cell, the valence electrons relax, and the atoms and the other core electrons are held. The hole has no spin, and there is no spin–orbit coupling. Such an energy holds a constant of the PAW file, so only its shift is given, from a reference in the same supercell. Our own code aligns each cell with the perfect one by its far atoms' core levels, and takes out the potential of a charged defect's images, as Kumagai and Oba's point charges (Phys. Rev. B 89, 195205) in the crystal's calculated static permittivity. Bader charges are from critic2, with the smooth valence density summed in the whole density's basins, so they can differ from all-electron ones. The warm-ups start from neutral atoms' density, which in a charged cell draws a harmless warning from VASP's mixer (BRMIX).", "definitions": "A positive shift is to a higher binding energy. It's that between two peaks of one sample, with one Fermi level, in the limit of few defects. A defect that moves the Fermi level also moves all the peaks together, which isn't counted. A charged defect's own potential is counted, with no screening by free carriers or by a nearby defect of the other sign. The initial-state part is from the Kohn–Sham core level in the ground state, and the screening part is the rest, which is negative where the electrons screen the hole better than at the reference. The final state is the one that an SCF with a closed shell reached, and there are no satellites, widths or intensities. Few atoms lie beside a dilute defect, so a shift doesn't show that its peak could be seen. A small v is a vacancy.", "lab_check": "This method missed its lab check, whose mark was a mean miss of 25%. On 36 shifts of a host's atom with one or two known bonds changed, r²SCAN's mean miss was 0.63 eV, or 56% of the measured shifts' mean size (59% in HSE06 and 52% in PBEsol). Of the 34 that were measured at 0.3 eV or more, it gave 33 the right sign and 1 almost no shift, but it gave the smaller shift of Si–H in silicon the wrong sign. All are lines of O, C, Si, Ge or As, so no metal's line was checked, and none was measured at a lone defect in a bulk crystal. They are of the same bond at a surface, at an interface or in a film, where its strain, screening and charge differ. Our shift was too large in 13 of the 14 where our defect was charged (mostly O–H), and too small in 15 of the 22 where it was neutral. On 6 shifts between two forms of a guest, mostly in heavily doped or implanted samples, r²SCAN's mean miss was 2.55 eV (89%), with every sign right. Most of that miss is from two shifts in SiO₂ between forms of opposite charge, which it made about 2.5 times too large.", "known_error": "In our tests in r²SCAN, a cell about twice as large moved 35 shifts at 16 charged defects by a mean 0.02 eV (1.5% of their mean size) and at most 0.08, and 12 shifts at 6 neutral ones by a mean 0.04 eV (6%) and at most 0.15, at a deep defect in silicon. A cutoff of 600 eV with harder PAW files for the light elements moved 20 shifts by a mean 0.01 eV (0.7%). Like atoms' core levels in the perfect cells differ by up to 0.04 eV, and mostly by under 0.01, so a shift of under 0.1 eV means little. Searching 61 defects again, with three times the random moves, found a lower state at 7 of their 183 stable charges (4%).", "notes": ["H has no core level."], "lines": [{"line": "O 1s", "atom": "O4", "which": "an O that is bonded to H, and is on or near a site of its own, 1.0 Å from the nearest part of the defect", "neighbours_in_r²SCAN": "1 H at 0.98 Å and 3 Ti at 2.09 to 2.18 Å", "Bader_charge_in_r²SCAN_e": -1.31, "against": "the line of O in the perfect crystal", "shift_eV": {"r²SCAN": 1.75, "HSE06": 1.8, "PBEsol": 1.56}, "agreement_between_methods": "The three methods agree on the sign. They span 0.24 eV, or 14% of their mean size.", "parts_in_r²SCAN_eV": {"initial_state": 0.82, "screening": 0.93}, "alignment_and_images_included_in_r²SCAN_eV": 0.02, "reference_sites_in_r²SCAN": [{"neighbours": "3 Ti at 1.95 to 1.98 Å", "Bader_charge_e": -1.17}]}, {"line": "Ti 2p", "atom": "Ti14", "which": "of the Ti at and around the defect, the one with the largest initial-state shift, which is on or near a site of its own, 2.4 Å from the nearest part of the defect", "neighbours_in_r²SCAN": "6 O at 1.83 to 2.15 Å", "Bader_charge_in_r²SCAN_e": 2.31, "against": "the line of Ti in the perfect crystal", "shift_eV": {"r²SCAN": -0.1, "HSE06": -0.13, "PBEsol": -0.11}, "agreement_between_methods": "The three methods don't settle the sign, as at least one is within 0.1 eV of zero. They span 0.03 eV, or 26% of their mean size.", "parts_in_r²SCAN_eV": {"initial_state": -0.2, "screening": 0.1}, "alignment_and_images_included_in_r²SCAN_eV": 0.02, "reference_sites_in_r²SCAN": [{"neighbours": "6 O at 1.95 to 1.98 Å", "Bader_charge_e": 2.34}]}], "structure_in_r²SCAN": {"shape": "One H lies between the sites, with 1 O at 0.98 Å. One H lies between the sites, with 1 O at 0.98 Å. Those two atoms are 3.38 Å apart.", "largest_force_eV_per_Å": 0.03, "triplet_above_the_closed_shell_at_this_structure_and_k_point_eV": 2.43, "nearest_and_most_shifted_atoms": {"columns": "atom, x, y and z (Å from the defect's middle), Bader charge (e), and initial-state shift (eV; O 1s and Ti 2p) from its own site in the perfect crystal, or for one of the defect's own atoms from its reference", "rows": ["H1 -0.976 1.141 -0.776 +0.67 –", "H2 0.976 -1.140 0.776 +0.67 –", "O3 0.388 -0.355 0.718 -1.32 +0.71", "O4 -0.355 1.903 -0.735 -1.31 +0.82", "O5 -1.994 -0.575 -0.760 -1.19 +0.05", "O6 1.994 -2.876 0.710 -1.20 -0.02", "O7 2.580 -0.635 2.176 -1.17 -0.05", "O8 -2.566 1.652 -2.229 -1.18 -0.10", "O9 -2.582 1.661 0.702 -1.18 -0.10", "O10 2.608 -0.654 -0.763 -1.17 +0.15", "O11 -0.285 -2.469 2.178 -1.17 -0.05", "O12 0.300 -0.177 -2.229 -1.17 -0.03", "Ti13 -1.340 -1.581 0.712 +2.32 -0.19", "Ti14 1.388 0.752 -0.832 +2.31 -0.20", "O15 -0.295 -2.478 -0.758 -1.17 -0.06", "Ti16 1.178 0.854 2.260 +2.34 -0.02", "O17 2.056 1.660 -2.272 -1.15 +0.17", "O18 -2.055 3.945 -3.738 -1.14 +0.18", "O19 -2.059 3.932 2.207 -1.15 +0.18"]}, "primitive_cell_Å": ["0.0000 0.0000 2.9532", "4.5962 0.0000 0.0000", "0.0000 4.5962 0.0000"], "supercell_matrix": [[3, 0, 2], [-3, 2, 0], [-3, 0, 2]], "nearest_image_Å": 12.8}, "run_times": ["r²SCAN relaxation in VASP, with core levels and a triplet's single point (146 atoms): 2,148 s on 16 vCPUs (Intel Xeon).", "r²SCAN relaxation of the perfect cell in VASP, with core levels and Bader charges (144 atoms): 364 s on 16 vCPUs (AMD EPYC).", "r²SCAN single point in VASP, and its Bader charges in critic2, 2 runs (144 to 146 atoms): 256 to 291 s each on 16 vCPUs (AMD EPYC).", "r²SCAN single points without a core hole and with each, in VASP, from a semilocal warm-up, 3 runs (144 to 146 atoms): 408 to 1,552 s each on 16 vCPUs (AMD EPYC, Intel Xeon).", "HSE06 single point without a core hole, in VASP, from a semilocal warm-up, 2 runs (144 to 146 atoms): 1,657 to 2,410 s each on 16 vCPUs (AMD EPYC).", "HSE06 single point with a core hole, in VASP, from a semilocal warm-up, 4 runs (144 to 146 atoms): 2,443 to 12,068 s each on 16 vCPUs (AMD EPYC).", "PBEsol single points without a core hole and with each, in VASP, from a semilocal warm-up, 3 runs (144 to 146 atoms): 265 to 583 s each on 16 vCPUs (AMD EPYC, Intel Xeon).", "PBEsol single point without a core hole, in VASP, from a semilocal warm-up (144 atoms): 177 s on 16 vCPUs (AMD EPYC)."]}